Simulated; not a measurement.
{"formula": "Sc3Hf4TaN8", "space_group": "R-3m", "property": "optical response and colour of a metal", "method": {"name": "r²SCAN", "program": "dft", "known_error": "In our tests on 21 metals, its reflectance near 633 nm missed the measured one by 4 percentage points in the median, but by 19 to 28 in copper, TiN and AuAl₂, and in an earlier test by 38 in VN."}, "notes": ["The spectrum is that of independent particles, without local fields or spin–orbit coupling. The free electrons' damping isn't calculated, but taken as 0.1 eV. The transitions between bands are smeared by 0.1 eV, and their lifetimes, which would smooth peaks and dips, are left out.", "A reflectance is a flat surface's at normal incidence, and the colour is that of its mirror reflection in daylight. They and ε are means over polarisations. The film is free-standing and has that mean ε, and the sunlight is AM1.5G. The sphere is far smaller than the wavelength, and a value for a range is a mean over photon energy.", "The lowest plasmon is taken as the first energy at which ε₁ rises through zero with an ε₂ under 2, or under 5 if that zero is sharp. The strongest peak of energy loss can lie far higher."], "values": {"unscreened_plasma_energy_of_free_electrons_eV": 6.1, "least_unscreened_plasma_energy_over_polarisations_eV": 5.86, "polarisation_of_plasmon_and_onset": "along c", "lowest_plasmon_eV": 2.87, "interband_onset_eV": null, "width_of_clear_window_above_plasmon_eV": 0.05, "reflectance_percent": {"450 nm": 50, "550 nm": 86, "633 nm": 91, "650 nm": 91}, "permittivity_at_633_nm": {"ε1": -11, "ε2": 2.0}, "interband_ε2": {"0.5 eV": 66, "0.75 eV": 72, "1 eV": 19, "1.25 eV": 8.0, "1.5 eV": 4.1, "2 eV": 1.4, "3 eV": 1.4, "5 eV": 3.6}, "plasmonic_quality_−ε1/ε2_at_633_nm": 5.5, "colour_CIELAB": {"L*": 94, "a*": -9, "b*": 31, "C*": 32}, "sunlight_absorbed_by_an_opaque_piece_percent": 19, "daylight_through_a_10_nm_film_percent": 73, "width_of_hyperbolic_range_eV": 0.0, "absorption_of_a_small_sphere_in_water_um2_per_um3": {"400 to 700 nm": 57, "700 to 1350 nm": 1.5}, "mean_interband_ε2_from_800_to_2500_nm": 33}, "structure": {"cell": {"a": 6.358, "c": 15.522}, "sites": [["Sc", "9d", 0.5, 0, 0.5], ["Hf", "3a", 0, 0, 0], ["Hf", "9e", 0.5, 0, 0], ["Ta", "3b", 0, 0, 0.5], ["N", "6c", 0, 0, 0.2515], ["N", "18h", 0.1664, 0.8336, 0.5837]], "relaxed_in": "r²SCAN", "starting_structure": "a calculated one from the Alexandria database"}, "ground_state": {"method": "r²SCAN", "program": "dft", "energy_above_hull_meV_per_atom": 48, "magnetic_order": "none"}, "notes_on_the_results": {"notes": ["The free electrons' plasma energy is 6.10 eV (5.9 across c and 6.6 along c). The plasmon is given for light polarised along c, where the crystal conducts best. With the transitions between bands, the lowest plasmon lies at 2.87 eV, where that polarisation's ε₁ rises through zero and ε₂, with the free electrons' part, is 0.99. By axis, the lowest plasmons are: 2.88 eV across c and 2.87 eV along c.", "For light polarised along c, the ε₂ of the transitions between bands is already over 1 at 0.3 eV, the lowest energy that is looked at, so no onset is given. But it falls under 1 higher up. Counting only energies below 5 eV, it stays there longest from 1.85 eV, and that stretch ends at 2.92 eV. It stays under 1 from the plasmon up to 2.92 eV, which is a clear window of 0.05 eV, less than the transitions are smeared by.", "At 633 nm, depending on the polarisation, it reflects 90% across c and 93% along c, a contrast of 3 points.", "Between 0.5 and 5 eV, a small sphere of it in water absorbs with its most prominent peak at 2.51 eV, where its cross-section for each volume is 246 μm² per μm³ and ε is −3.3 + 0.82i for the polarisation that absorbs most. The sphere's plasmon needs ε₁ near −3.5 and a small ε₂."]}, "run_times": {"this_property": ["r²SCAN single point with independent-particle optics (16 atoms, 7×7×7 k-mesh, 196 bands, k·p interpolation between the k-points): 3.5 min on 4 vCPUs (Intel Xeon)."]}}